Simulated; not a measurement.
{"formula": "C14H12O4S", "space_group": "Cc", "property": "relaxed structure and formation energy", "method": {"name": "r²SCAN+rVV10", "program": "dft", "known_error": "On molecular and organic crystals with hydrogen in our tests, none with a Hubbard U, it put 14 formation energies 0.1 eV per atom below their measured enthalpies, and made volumes 5% too small, on average. Its competing phases and elements may have used any of our builds. Put on one zero, their energies agreed within 0.13 meV per atom in nine of ten, but about one magnetic run in fifty ended in another state."}, "notes": ["DFT took every step of the relaxation. No distortion of lower symmetry was looked for, except any that an order of spins or orbitals brings, so the crystal may be unstable against one.", "The hull is built from a list of measured and predicted phases of these elements, in the same method. Most of those were relaxed by a learned potential and then loosely by DFT, which in a few left the potential's cell as it was.", "The formation energy leaves out zero-point energy, which matters with so much hydrogen.", "The cohesive energy is relative to free atoms, and not to free molecules.", "An organic compound can lie far above the hull and still keep, since its bonds change only over high barriers.", "The groups are judged by their atoms' distances, and leave out bonds to metals.", "A label such as C1 counts that element's sites, in the structure's order.", "The formation energy is relative to graphite, H₂ molecules, O₂ molecules and orthorhombic S₈.", "Our list of phases has no other structure of this formula, so none was compared.", "In a crystal of molecules, the gap in r²SCAN+rVV10 was typically 35 to 45% narrower than by G₀W₀ in our tests."], "structure": {"cell": {"a": 7.732, "b": 14.651, "c": 10.453, "beta": 95.21}, "sites": [["C", "4a", 0, 0.0067, 0], ["C", "4a", -0.0049, 0.1752, 0.7235], ["C", "4a", 0.0197, 0.4433, 0.0241], ["C", "4a", 0.0475, 0.0835, 0.9158], ["C", "4a", 0.1398, 0.2279, 0.7635], ["C", "4a", 0.1917, 0.1381, 0.9537], ["C", "4a", 0.2393, 0.2099, 0.8788], ["C", "4a", 0.2503, 0.1433, 0.3179], ["C", "4a", 0.2685, 0.2105, 0.4156], ["C", "4a", 0.336, 0.0621, 0.3126], ["C", "4a", 0.3667, 0.2092, 0.5306], ["C", "4a", 0.4599, 0.0242, 0.406], ["C", "4a", 0.45, 0.3969, 0.3002], ["C", "4a", 0.4827, 0.1395, 0.5919], ["H", "4a", 0.0125, 0.4588, 0.3797], ["H", "4a", -0.1005, 0.0366, 0.4518], ["H", "4a", 0.1136, -0.0357, 0.0283], ["H", "4a", 0.1118, 0.4862, 0.0811], ["H", "4a", 0.1584, 0.1614, 0.2372], ["H", "4a", 0.194, 0.2722, 0.3944], ["H", "4a", 0.2702, 0.1233, 0.0423], ["H", "4a", 0.3063, 0.0206, 0.2272], ["H", "4a", 0.3529, 0.2507, 0.9078], ["H", "4a", 0.3358, 0.4371, 0.2705], ["H", "4a", 0.4536, 0.4671, 0.5887], ["H", "4a", 0.4168, 0.3086, 0.1352], ["O", "4a", 0.0515, 0.3472, 0.2023], ["O", "4a", 0.0609, 0.3362, 0.5706], ["O", "4a", 0.2626, 0.3944, 0.7502], ["O", "4a", 0.3682, 0.2874, 0.6063], ["S", "4a", 0.1965, 0.3203, 0.671]], "relaxed_in": "r²SCAN+rVV10", "before_relaxation": {"source": "a measured one from the Crystallography Open Database", "space_group": "Cc", "cell": {"a": 7.899, "b": 14.976, "c": 10.773, "beta": 96.24}, "sites": [["C", "4a", 0, 0.0137, 0], ["C", "4a", 0.0087, 0.1736, 0.7269], ["C", "4a", 0.0155, 0.4414, 0.0408], ["C", "4a", 0.0511, 0.0881, 0.9184], ["C", "4a", 0.1461, 0.2272, 0.7703], ["C", "4a", 0.1896, 0.1427, 0.9581], ["C", "4a", 0.2379, 0.2123, 0.8862], ["C", "4a", 0.2619, 0.1474, 0.3343], ["C", "4a", 0.277, 0.2128, 0.4313], ["C", "4a", 0.3426, 0.0675, 0.331], ["C", "4a", 0.3673, 0.2096, 0.5448], ["C", "4a", 0.4596, 0.0291, 0.4252], ["C", "4a", 0.4624, 0.3963, 0.3019], ["C", "4a", 0.4797, 0.14, 0.6064], ["H", "4a", 0.0054, 0.4748, 0.4038], ["H", "4a", 0.0138, 0.0425, 0.4595], ["H", "4a", 0.0706, 0.015, 0.0784], ["H", "4a", 0.0902, 0.4801, 0.0866], ["H", "4a", 0.1872, 0.1614, 0.2642], ["H", "4a", 0.2158, 0.2652, 0.4136], ["H", "4a", 0.251, 0.1317, 0.0353], ["H", "4a", 0.3182, 0.034, 0.2586], ["H", "4a", 0.3296, 0.2485, 0.9145], ["H", "4a", 0.371, 0.4328, 0.2736], ["H", "4a", 0.383, 0.4789, 0.5144], ["H", "4a", 0.4487, 0.3159, 0.1491], ["O", "4a", 0.0438, 0.3483, 0.2145], ["O", "4a", 0.0689, 0.3325, 0.5817], ["O", "4a", 0.2642, 0.3898, 0.7574], ["O", "4a", 0.3683, 0.2857, 0.6209], ["S", "4a", 0.2014, 0.3174, 0.6796]]}}, "values": {"formation_energy_eV_per_atom": -0.193, "energy_above_hull_meV_per_atom": 261, "cohesive_energy_eV_per_atom": 5.05, "band_gap_eV": 2.77, "gap_is_direct": false, "least_direct_gap_eV": 2.8, "density_g_per_cm3": 1.56, "volume_Å3_per_atom": 9.51, "magnetic_order": "none", "covalent_groups_of_non_metals_per_formula_unit": {"C14H12O4S": 1}, "dimensions_of_bonding": 0, "is_polar": true, "nearest_neighbours_Å": {"C–H": 1.08, "C–O": 1.24, "C–C": 1.36, "O–S": 1.43}, "neighbours": {"C1": "3 H at 1.09 Å and 1 C at 1.50 Å", "C2, C3, C6, C7, C8, C9, C10, C12 and C13": "1 H at 1.08 to 1.09 Å and 2 C at 1.36 to 1.45 Å (C–C–C 119 to 132°)", "C4": "3 C (1 at 1.39, 1 at 1.40 and 1 at 1.50 Å)", "C5": "2 C at 1.39 Å (121° apart) and 1 S at 1.74 Å", "C11": "2 C at 1.36 and 1.47 Å and 1 O at 1.39 Å", "C14": "1 O at 1.24 Å and 2 C at 1.45 and 1.47 Å", "H1, H2, H3, H4, H5, H6, H7, H8, H9, H10, H11 and H12": "1 C at 1.08 to 1.09 Å", "O1": "1 C at 1.24 Å", "O2 and O3": "1 S at 1.43 Å", "O4": "1 C at 1.39 Å and 1 S at 1.62 Å (C–O–S 121°)", "S": "3 O (2 at 1.43 and 1 at 1.62 Å, the nearest two 120° apart) and 1 C at 1.74 Å"}, "lowest_mixture_of_other_formulas": [{"formula": "C", "share_of_atoms": 0.419}, {"formula": "H2O", "space_group": "R-3", "share_of_atoms": 0.387, "formation_energy_eV_per_atom": -1.067, "structure_is_from": "the Materials Project"}, {"formula": "CH4", "space_group": "I-43m", "share_of_atoms": 0.161, "formation_energy_eV_per_atom": -0.258, "structure_is_from": "the Materials Project"}, {"formula": "S", "share_of_atoms": 0.032}], "energy_above_that_mixture_meV_per_atom": 261}, "measured": ["The calculation began from the structure of COD 4322427 (Inorganic Chemistry, 1999, doi:10.1021/ic990533c)."], "notes_on_the_results": {"notes": ["Its volume ends 7% smaller than in the measured structure from which it began. The calculation leaves out thermal and zero-point expansion.", "The strongest bonds, judged by their lengths, form separate C₁₄H₁₂O₄S groups, and the shortest contact between those is H–O at 2.32 Å. Between atoms other than H it is C–O at 3.02 Å.", "No moments survive from a start with parallel spins.", "The band gap is indirect, from the zone-boundary point k = (0.5, 0.5, 0) to Γ. The least direct gap lies at the zone-boundary point k = (0.5, 0.5, 0). Here k is in the reciprocal axes of the conventional cell."]}, "run_times": {"relaxation_and_ground_state": ["The learned potential PET-MAD, first guess at the structure, which DFT may not use (62 atoms): 52 s on 4 vCPUs (AMD EPYC).", "r²SCAN+rVV10 single point, 2 runs (62 atoms, 18 k-points, spin-polarised): 21 s each on 16 vCPUs (AMD EPYC).", "r²SCAN+rVV10 relaxation, 5 runs (62 atoms): from 24 s (75 k-points, 2 steps) to 56 s (18 k-points, 16 steps) on 16 vCPUs (AMD EPYC), summing to 3.2 min.", "r²SCAN+rVV10 single point with band energies, 2 runs (62 atoms, 18 k-points): 19 s (bands at 35 k-points) and 34 s (bands at 46 k-points) on 16 vCPUs (AMD EPYC).", "Together these used 81 vCPU-minutes."]}}